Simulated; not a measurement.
{"material": "amorphous Ni₅₀B₄₀Mo₁₀", "nominal_atomic_percent": {"B": 40.0, "Mo": 10.0, "Ni": 50.0}, "how_its_cells_were_made": "The learned potential PET-MAD-S 1.6 cooled 6 melts of about 100 atoms (starting temperature 2700 to 3000 K) at 74 to 84 K/ps, with its pressure corrected to DFT's, to 45% of their starting temperature, and then to 300 K in a few ps. VASP, in r²SCAN at one k-point, without spin, then relaxed each glass's atoms and volume at 0 K. So fast a quench leaves more disorder than a real glass has, and the composition may really crystallise or unmix.", "cell": "Number 2 of 6. One cell's values scatter about the glass's.", "atoms_in_the_cell": {"B": 40, "Mo": 10, "Ni": 50}, "structure": {"method": "A learned potential's quench, relaxed in r²SCAN by VASP.", "cubic_cell_side_angstrom": 9.707, "positions_angstrom": {"B": [[4.89, 5.59, 1.24], [8.87, 7.37, 3.32], [7.15, 2.27, 8.59], [3.63, 1.26, 3.62], [3.89, 2.1, 0.63], [3.14, 6.45, 0.96], [8.72, 1.84, 9.49], [3.08, 4.83, 7.5], [7.66, 1.47, 2.79], [2.77, 8.4, 4.27], [5.43, 1.07, 0.74], [1.27, 2.11, 5.2], [5.28, 7.75, 2.97], [7.94, 4.65, 6.67], [1.09, 1.26, 7.09], [6.08, 6.31, 9.63], [8.58, 8.11, 5.3], [7.66, 4.54, 3.58], [4.48, 5.25, 4.81], [0.85, 7.44, 8.39], [4.51, 5.77, 6.81], [0.74, 6.58, 3.23], [0.74, 6.93, 6.56], [3.04, 2.19, 2.29], [1.66, 9.37, 1.15], [3.57, 8.64, 7.56], [8.09, 8.32, 2.07], [5.8, 6.28, 3.92], [1.53, 3.92, 0.44], [1.07, 3.95, 5.19], [7.29, 6.93, 8.3], [1.0, 4.64, 3.56], [7.5, 4.24, 1.75], [0.1, 4.77, 9.32], [5.18, 3.59, 4.59], [6.61, 0.69, 4.12], [6.75, 8.79, 7.82], [8.01, 1.63, 5.45], [4.22, 1.89, 7.0], [1.55, 3.43, 2.23]], "Mo": [[3.01, 3.46, 4.11], [2.29, 6.06, 4.89], [2.85, 0.89, 8.49], [9.49, 2.69, 3.62], [9.13, 5.68, 5.05], [0.14, 7.5, 0.88], [2.9, 0.47, 5.58], [1.53, 0.67, 3.3], [4.53, 7.52, 5.36], [0.4, 9.68, 9.07]], "Ni": [[1.46, 8.78, 7.01], [1.68, 1.8, 0.91], [2.24, 7.85, 2.42], [6.96, 2.74, 4.14], [5.23, 2.2, 8.76], [1.79, 5.73, 9.21], [7.13, 0.47, 9.29], [8.54, 1.22, 7.51], [1.19, 4.91, 6.96], [6.5, 9.6, 2.07], [0.05, 0.56, 5.57], [0.76, 8.09, 4.62], [8.54, 9.59, 3.7], [6.33, 5.2, 7.79], [8.04, 5.63, 0.24], [6.54, 4.93, 5.23], [5.99, 4.26, 0.35], [6.74, 6.51, 2.04], [6.8, 2.82, 6.7], [1.73, 5.48, 1.89], [8.71, 8.39, 7.52], [9.03, 5.32, 2.45], [5.74, 4.46, 2.85], [4.19, 5.65, 9.07], [3.08, 3.43, 8.89], [9.04, 0.63, 1.51], [6.95, 7.9, 4.03], [8.3, 3.77, 8.43], [5.11, 2.07, 2.49], [3.59, 0.26, 1.56], [9.36, 3.33, 1.02], [0.71, 2.67, 8.57], [7.16, 7.01, 6.3], [9.24, 3.11, 6.19], [3.98, 6.2, 2.95], [7.14, 2.34, 1.08], [2.79, 6.82, 7.27], [3.58, 4.01, 1.42], [2.63, 8.11, 9.47], [4.91, 9.31, 9.29], [9.04, 6.03, 7.83], [5.25, 7.43, 7.86], [5.11, 0.07, 7.0], [7.24, 9.54, 5.86], [5.03, 1.75, 5.15], [4.76, 7.61, 1.08], [2.38, 2.85, 6.69], [7.26, 8.0, 0.2], [4.59, 3.8, 6.53], [4.84, 9.46, 3.82]]}}, "density": {"method": "The volume that VASP's r²SCAN gave after the learned potential's quench.", "known_error": "Against 31 measured amorphous metals it was 3% high on average, and its root-mean-square error in a change was 9%.", "g_per_cm3": 7.85}, "resistivity": {"method": "Calculated by the Kubo–Greenwood formula, in r²SCAN without spin, by our plane-wave PAW DFT code, at 500 eV on a shifted 3×3×3 mesh. The formula's delta function is broadened to a half-width of 0.1 eV at 1/e of its height. The conductivity is averaged over the axes. The structure is VASP's relaxed one, with no thermal motion, so the temperature enters only by the Fermi function. Spin–orbit coupling, localisation beyond the cell, and a real sample's impurities, voids and surfaces are left out.", "known_error": "It narrowly missed our bar on 93 measured amorphous metals with under 40% of Mn, Fe and Co. It was about 10% low on average, and the root-mean-square error of the logarithm was 26% (32% among films), against 53% for one constant. By a split made afterwards, the 71 that are based on transition metals give 21% against 28%, with 83% of clearly different pairs in the right order, where our bar is 85%. All ten that measure over 300 µΩ cm came out at 0.4 to 0.7 of that. Only one of the 93 held nitrogen, and none was a boride or phosphide of an early transition metal.", "at_300_k_microohm_cm": 168.0, "at_other_broadenings_microohm_cm": {"0.05 eV": 182.0, "0.2 eV": 167.0, "0.4 eV": 169.0}, "notes_on_the_results": {"cautions": ["Among the checked alloys that were calculated at 100 to 200 µΩ cm, one constant did as well as this method (22%), so a small difference from another such alloy may not be real."]}}, "density_of_states": {"method": "Our sums over the same levels, in r²SCAN without spin, by our plane-wave PAW DFT code, each broadened by exp(−x²/s²) with s = 0.15 eV, and counting both spins.", "known_error": "It wasn't checked against measurements. A measured Sommerfeld coefficient is larger than the bare one, by the electrons' coupling to vibrations and spins.", "at_the_fermi_level_per_ev_and_atom": 0.47}, "run_times": ["r²SCAN ground state and Kubo–Greenwood sums in our DFT code (100 atoms): 106 s on 16 vCPUs (AMD EPYC)."]}